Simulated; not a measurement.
{"material": "PbHf₀.₅Sn₀.₅O₃/PbSnO₃ on PbSnO₃(001)", "family": "junctions of perovskite oxides", "design": {"substrate": "PbSnO3", "face": "001", "first": "PbHf0.5Sn0.5O3", "second": "PbSnO3"}, "junction": "PbHf₀.₅Sn₀.₅O₃/PbSnO₃ on PbSnO₃(001)", "structure": "perovskite", "substrate": "PbSnO₃", "face": "(001)", "method": {"program": "dft", "version": "0.2.0 for most permittivities and relaxations of superlattices", "settings": "PAW at 520 eV. Each layer is relaxed in r²SCAN as a strained bulk crystal. Its band edges are those of a dielectric-dependent hybrid, which is PBE0 with its share of exact exchange set once to the inverse of the layer's electronic permittivity in r²SCAN. r²SCAN adds the shifts from a finer k-mesh and from spin–orbit coupling. The potentials at the atoms of an r²SCAN superlattice line up the two layers, whose middles are held while the interfaces relax, and the barriers are the mean of its two interfaces'."}, "check_against_measurements": {"summary": "The barrier for holes was compared with five measured junctions (Schafranek et al., 2011; Treske et al., 2015; Baniecki et al., 2017; Kim et al., 2019; Hoffmann et al., 2026), which are too few for a verdict. Two of the five are photoemission values that their authors think 0.3 and 0.4 eV too small, and two more junctions were left out since laboratories disagree. Its mean error was 0.58 eV in a value, more than the measured values' mean size of 0.34 eV, and 0.43 eV in a change between two junctions, which beats predicting no change (0.73 eV) only through one of the five. Two barriers calculated as 1.1 eV were measured as 0.16 and 0.30 eV, and one calculated as −0.54 eV as 0.15 eV. HSE06, which hadn't been chosen beforehand, did better on the same five, with 0.37 eV in a value and 0.16 eV in a change. The barrier for electrons did worse than predicting no change, with a mean error of 1.2 eV on six junctions, whose values were derived from valence offsets and gaps, or from tunnelling fits that their authors call underestimates (Kim et al., 2017 and 2019; Cho et al., 2021). Alloys and the gaps are unchecked.", "properties": {"barrier for holes": {"bar": "missed, with too few cases, an error in a change of 0.43 eV, against a bar of 0.35 and 0.73 for predicting no change, and an error in a value of 0.58 eV, against a bar of 0.17", "least_change_taken_as_resolved": "0.75 eV"}}, "failed": {"barrier for electrons": "an error in a change of 0.83 eV, against a bar of 0.13 and 0.27 for predicting no change"}}, "warnings": "An alloy is one small ordered cell, the interfaces are undoped, and the atoms don't vibrate. Whether a layer could be grown, or would relax its strain, separate or take another structure, is untested. Each bulk layer keeps a centre of inversion, so a ferroelectric is calculated unpolarised. The superlattice's free planes can polarise. In five junctions with a titanate, barring their moves in the plane changed the r²SCAN line-up by up to 0.05 eV. Relaxed in the DFT code's r²SCAN, eleven alloys' lattice constants lay from 0.1% below to 0.8% above the interpolated ones, so an alloy's strains can be out by that much. Two B cations in equal amounts are in rock-salt order, whose gap may be far from a random alloy's. The layers share an AO plane at one interface and a BO₂ plane at the other, and the barriers are the mean of the two. Those planes leave no charge even where the cations' valences differ, so any electron gas is left out.", "definitions": "The barrier for electrons is the second layer's conduction edge less the first's, and that for holes is the first's valence edge less the second's. Of the four methods, the last is the result, and the only one that the check against measurements speaks of. The substrate only sets the lattice in the plane. Strain is positive under tension, against a lattice that in an alloy is interpolated linearly between calculated ones.", "barriers_from_the_first_layer_into_the_second_eV": {"r²SCAN": {"electrons": -1.071, "holes": -0.027}, "HSE06": {"electrons": -1.084, "holes": 0.044}, "dielectric-dependent hybrid": {"electrons": -1.096, "holes": 0.035}, "that hybrid with spin–orbit coupling": {"electrons": -0.792, "holes": 0.043}}, "calculated_alignment": "between straddling and staggered, as one barrier is under 0.1 eV", "layers": [{"material": "PbHf₀.₅Sn₀.₅O₃", "is_an_ordered_model_of_an_alloy": true, "strains_along_the_cell_vectors_in_the_plane_percent": [-0.47, -0.47], "principal_strains_in_the_plane_percent": [-0.47, -0.47], "strain_along_the_growth_percent": 0.29, "mean_bonds_A": {"Hf–O": 2.079, "Sn–O": 2.063}, "mean_B_O_B_angles_degrees": {"in the plane": 160.2, "across the plane": 161.0}, "electronic_permittivity_r2scan": 5.62, "share_of_exact_exchange": 0.178, "orbitals_of_the_edges_r2scan": {"valence": {"O 2p": 0.742, "Pb 6s": 0.246}, "conduction": {"O 2s": 0.199, "O 2p": 0.087, "Hf 6s": 0.008, "Hf 5d": 0.078, "Sn 5s": 0.034, "Pb 6p": 0.59}}, "gap_eV": {"r²SCAN": 3.29, "HSE06": 3.918, "dielectric-dependent hybrid": 4.082, "that hybrid with spin–orbit coupling": 3.751}, "structure_before_relaxing_A": {"symbols": ["O", "O", "O", "O", "O", "O", "O", "O", "O", "O", "O", "O", "Hf", "Sn", "Sn", "Hf", "Pb", "Pb", "Pb", "Pb"], "cell": [[5.759, 0.0, 0.0], [0.0, 5.759, 0.0], [0.0, 0.0, 8.205997]], "positions": [[1.295775, 1.583725, -0.205141], [4.175275, 1.295775, 0.205141], [1.583725, 4.463225, -0.205141], [4.463225, 4.175275, 0.205141], [0.287963, 0.0, 2.051499], [2.591537, 2.8795, 2.051499], [1.295775, 1.583725, 4.308139], [4.175275, 1.295775, 3.897858], [1.583725, 4.463225, 4.308139], [4.463225, 4.175275, 3.897858], [-0.287963, 0.0, 6.154498], [3.167463, 2.8795, 6.154498], [0.0, 0.0, 0.0], [2.8795, 2.8795, 0.0], [0.0, 0.0, 4.102999], [2.8795, 2.8795, 4.102999], [2.8795, 0.0, 2.051499], [0.0, 2.8795, 2.051499], [2.8795, 0.0, 6.154498], [0.0, 2.8795, 6.154498]]}, "structure_after_relaxing_A": {"symbols": ["O", "O", "O", "O", "O", "O", "O", "O", "O", "O", "O", "O", "Hf", "Sn", "Sn", "Hf", "Pb", "Pb", "Pb", "Pb"], "cell": [[5.759, 0.0, 0.0], [0.0, 5.759, 0.0], [-0.000612, 0.0, 8.206878]], "positions": [[1.270897, 1.618792, 7.949933], [4.134108, 1.268747, 0.248264], [1.62428, 4.490253, 7.958614], [4.487491, 4.140208, 0.256945], [0.340731, 0.033432, 2.058286], [2.538463, 2.912932, 2.045153], [1.254303, 1.610753, 4.351703], [4.150703, 1.260708, 3.846494], [1.607686, 4.498292, 4.360384], [4.504086, 4.148247, 3.855175], [5.417657, -0.033432, 6.148592], [3.219926, 2.846068, 6.161725], [0.0, 0.0, -0.0], [2.8795, 2.8795, 0.0], [-0.000306, 0.0, 4.103439], [2.879194, 2.8795, 4.103439], [2.900826, -0.070953, 2.047291], [-0.021632, 2.808547, 2.056148], [2.857563, 0.070953, 6.159587], [0.02102, 2.950453, 6.15073]]}}, {"material": "PbSnO₃", "is_an_ordered_model_of_an_alloy": false, "strains_along_the_cell_vectors_in_the_plane_percent": [0.0, 0.0], "principal_strains_in_the_plane_percent": [0.0, 0.0], "strain_along_the_growth_percent": -0.24, "mean_bonds_A": {"Sn–O": 2.066}, "mean_B_O_B_angles_degrees": {"in the plane": 160.4, "across the plane": 159.3}, "electronic_permittivity_r2scan": 5.58, "share_of_exact_exchange": 0.179, "orbitals_of_the_edges_r2scan": {"valence": {"O 2p": 0.794, "Pb 6s": 0.194, "Pb 6p": 0.005}, "conduction": {"O 2s": 0.125, "O 2p": 0.263, "Sn 5s": 0.56, "Pb 6s": 0.045, "Pb 6p": 0.006}}, "gap_eV": {"r²SCAN": 2.191, "HSE06": 2.878, "dielectric-dependent hybrid": 3.022, "that hybrid with spin–orbit coupling": 3.003}, "structure_before_relaxing_A": {"symbols": ["O", "O", "O", "O", "O", "O", "O", "O", "O", "O", "O", "O", "Sn", "Sn", "Sn", "Sn", "Pb", "Pb", "Pb", "Pb"], "cell": [[5.759, 0.0, 0.0], [0.0, 5.759, 0.0], [0.0, 0.0, 8.144]], "positions": [[1.295775, 1.583725, -0.203611], [4.175275, 1.295775, 0.203611], [1.583725, 4.463225, -0.203611], [4.463225, 4.175275, 0.203611], [0.287934, 0.0, 2.036], [2.591566, 2.8795, 2.036], [1.295775, 1.583725, 4.275611], [4.175275, 1.295775, 3.868389], [1.583725, 4.463225, 4.275611], [4.463225, 4.175275, 3.868389], [-0.287934, 0.0, 6.108], [3.167434, 2.8795, 6.108], [0.0, 0.0, 0.0], [2.8795, 2.8795, 0.0], [0.0, 0.0, 4.072], [2.8795, 2.8795, 4.072], [2.8795, 0.0, 2.036], [0.0, 2.8795, 2.036], [2.8795, 0.0, 6.108], [0.0, 2.8795, 6.108]]}, "structure_after_relaxing_A": {"symbols": ["O", "O", "O", "O", "O", "O", "O", "O", "O", "O", "O", "O", "Sn", "Sn", "Sn", "Sn", "Pb", "Pb", "Pb", "Pb"], "cell": [[5.759, 0.0, 0.0], [0.0, 5.759, 0.0], [0.0, 0.0, 8.124748]], "positions": [[1.300225, 1.57681, 7.831419], [4.179725, 1.30269, 0.293329], [1.579275, 4.45631, 7.831419], [4.458775, 4.18219, 0.293329], [0.369822, 0.029134, 2.031187], [2.509678, 2.908634, 2.031187], [1.300225, 1.57681, 4.355703], [4.179725, 1.30269, 3.769045], [1.579275, 4.45631, 4.355703], [4.458775, 4.18219, 3.769045], [5.389178, -0.029134, 6.093561], [3.249322, 2.850366, 6.093561], [0.0, -0.0, 0.0], [2.8795, 2.8795, 0.0], [0.0, -0.0, 4.062374], [2.8795, 2.8795, 4.062374], [2.92934, -0.06949, 2.031187], [-0.04984, 2.81001, 2.031187], [2.82966, 0.06949, 6.093561], [0.04984, 2.94899, 6.093561]]}}], "superlattice": {"thicknesses_A": {"PbHf₀.₅Sn₀.₅O₃": 22.6, "PbSnO₃": 26.4}, "atoms_held": [1, 3, 6, 8, 11, 14, 17, 20, 23, 26, 29, 31, 34, 36, 39, 42, 45, 48, 51, 53, 56, 59, 63, 66, 70, 73, 76, 79, 82, 85, 89, 92, 95, 98, 102, 105, 108, 111, 115, 118], "structure_before_relaxing_A": {"symbols": ["O", "O", "O", "O", "O", "O", "O", "O", "O", "O", "O", "O", "O", "O", "O", "O", "O", "O", "O", "O", "O", "O", "O", "O", "O", "O", "O", "O", "O", "O", "O", "O", "O", "Hf", "Hf", "Hf", "Sn", "Sn", "Sn", "Sn", "Sn", "Hf", "Hf", "Hf", "Pb", "Pb", "Pb", "Pb", "Pb", "Pb", "Pb", "Pb", "Pb", "Pb", "Pb", "O", "O", "O", "O", "O", "O", "O", "O", "O", "O", "O", "O", "O", "O", "O", "O", "O", "O", "O", "O", "O", "O", "O", "O", "O", "O", "O", "O", "O", "O", "O", "O", "O", "O", "O", "O", "O", "O", "O", "Sn", "Sn", "Sn", "Sn", "Sn", "Sn", "Sn", "Sn", "Sn", "Sn", "Sn", "Sn", "Sn", "Pb", "Pb", "Pb", "Pb", "Pb", "Pb", "Pb", "Pb", "Pb", "Pb", "Pb", "Pb", "Pb"], "cell": [[5.759, 0.0, 0.0], [0.0, 5.759, 0.0], [-0.001683, 0.0, 48.974346]], "positions": [[1.269826, 1.618792, 48.7174], [1.270897, 1.618792, 7.949933], [1.270285, 1.618792, 16.156811], [4.133496, 1.268747, 8.455142], [4.132884, 1.268747, 16.66202], [1.623209, 4.490253, 48.726082], [1.62428, 4.490253, 7.958614], [1.623668, 4.490253, 16.165492], [4.486879, 4.140208, 8.463823], [4.486267, 4.140208, 16.670701], [0.340731, 0.033432, 2.058286], [0.340119, 0.033432, 10.265164], [0.339507, 0.033432, 18.472042], [2.538463, 2.912932, 2.045153], [2.537851, 2.912932, 10.252031], [2.537239, 2.912932, 18.458909], [1.254303, 1.610753, 4.351703], [1.253691, 1.610753, 12.558581], [1.253079, 1.610753, 20.765459], [4.150703, 1.260708, 3.846494], [4.150091, 1.260708, 12.053372], [4.149479, 1.260708, 20.26025], [1.607686, 4.498292, 4.360384], [1.607074, 4.498292, 12.567262], [1.606462, 4.498292, 20.77414], [4.504086, 4.148247, 3.855175], [4.503474, 4.148247, 12.062053], [4.502862, 4.148247, 20.268931], [5.417657, 5.725568, 6.148592], [5.417045, 5.725568, 14.35547], [3.219926, 2.846068, 6.161725], [3.219314, 2.846068, 14.368603], [3.218702, 2.846068, 22.575481], [-0.0, 0.0, 0.0], [5.758388, 0.0, 8.206878], [5.757776, 0.0, 16.413756], [2.878888, 2.8795, 8.206878], [2.878276, 2.8795, 16.413756], [5.758694, 0.0, 4.103439], [5.758082, 0.0, 12.310317], [5.75747, 0.0, 20.517195], [2.879194, 2.8795, 4.103439], [2.878582, 2.8795, 12.310317], [2.87797, 2.8795, 20.517195], [2.900826, 5.688047, 2.047291], [2.900214, 5.688047, 10.254169], [2.899602, 5.688047, 18.461047], [5.737368, 2.808547, 2.056148], [5.736756, 2.808547, 10.263026], [5.736144, 2.808547, 18.469904], [2.857563, 0.070953, 6.159587], [2.856951, 0.070953, 14.366465], [0.02102, 2.950453, 6.15073], [0.020408, 2.950453, 14.357608], [0.019796, 2.950453, 22.564486], [1.298542, 1.57681, 24.306772], [1.298542, 1.57681, 32.43152], [1.298542, 1.57681, 40.556268], [4.178042, 1.30269, 24.89343], [4.178042, 1.30269, 33.018178], [4.178042, 1.30269, 41.142926], [4.179725, 1.30269, 0.293329], [1.577592, 4.45631, 24.306772], [1.577592, 4.45631, 32.43152], [1.577592, 4.45631, 40.556268], [4.457092, 4.18219, 24.89343], [4.457092, 4.18219, 33.018178], [4.457092, 4.18219, 41.142926], [4.458775, 4.18219, 0.293329], [0.368139, 0.029134, 26.631288], [0.368139, 0.029134, 34.756036], [0.368139, 0.029134, 42.880784], [2.507995, 2.908634, 26.631288], [2.507995, 2.908634, 34.756036], [2.507995, 2.908634, 42.880784], [1.298542, 1.57681, 28.955804], [1.298542, 1.57681, 37.080552], [1.298542, 1.57681, 45.2053], [4.178042, 1.30269, 28.369146], [4.178042, 1.30269, 36.493894], [4.178042, 1.30269, 44.618642], [1.577592, 4.45631, 28.955804], [1.577592, 4.45631, 37.080552], [1.577592, 4.45631, 45.2053], [4.457092, 4.18219, 28.369146], [4.457092, 4.18219, 36.493894], [4.457092, 4.18219, 44.618642], [5.387495, 5.729866, 22.568914], [5.387495, 5.729866, 30.693662], [5.387495, 5.729866, 38.81841], [5.387495, 5.729866, 46.943158], [3.247639, 2.850366, 30.693662], [3.247639, 2.850366, 38.81841], [3.247639, 2.850366, 46.943158], [5.757317, 0.0, 24.600101], [5.757317, 0.0, 32.724849], [5.757317, 0.0, 40.849597], [2.877817, 2.8795, 24.600101], [2.877817, 2.8795, 32.724849], [2.877817, 2.8795, 40.849597], [2.8795, 2.8795, 0.0], [5.757317, 0.0, 28.662476], [5.757317, 0.0, 36.787223], [5.757317, 0.0, 44.911971], [2.877817, 2.8795, 28.662476], [2.877817, 2.8795, 36.787223], [2.877817, 2.8795, 44.911971], [2.927657, 5.68951, 26.631288], [2.927657, 5.68951, 34.756036], [2.927657, 5.68951, 42.880784], [5.707477, 2.81001, 26.631288], [5.707477, 2.81001, 34.756036], [5.707477, 2.81001, 42.880784], [2.827977, 0.06949, 22.568914], [2.827977, 0.06949, 30.693662], [2.827977, 0.06949, 38.81841], [2.827977, 0.06949, 46.943158], [0.048157, 2.94899, 30.693662], [0.048157, 2.94899, 38.81841], [0.048157, 2.94899, 46.943158]]}, "structure_after_relaxing_A": {"symbols": ["O", "O", "O", "O", "O", "O", "O", "O", "O", "O", "O", "O", "O", "O", "O", "O", "O", "O", "O", "O", "O", "O", "O", "O", "O", "O", "O", "O", "O", "O", "O", "O", "O", "Hf", "Hf", "Hf", "Sn", "Sn", "Sn", "Sn", "Sn", "Hf", "Hf", "Hf", "Pb", "Pb", "Pb", "Pb", "Pb", "Pb", "Pb", "Pb", "Pb", "Pb", "Pb", "O", "O", "O", "O", "O", "O", "O", "O", "O", "O", "O", "O", "O", "O", "O", "O", "O", "O", "O", "O", "O", "O", "O", "O", "O", "O", "O", "O", "O", "O", "O", "O", "O", "O", "O", "O", "O", "O", "O", "Sn", "Sn", "Sn", "Sn", "Sn", "Sn", "Sn", "Sn", "Sn", "Sn", "Sn", "Sn", "Sn", "Pb", "Pb", "Pb", "Pb", "Pb", "Pb", "Pb", "Pb", "Pb", "Pb", "Pb", "Pb", "Pb"], "cell": [[5.759, 0.0, 0.0], [0.0, 5.759, 0.0], [-0.001683, 0.0, 48.974346]], "positions": [[1.293562, 1.607781, 48.726584], [1.270897, 1.618792, 7.949933], [1.268285, 1.622223, 16.156034], [4.133496, 1.268747, 8.455142], [4.131839, 1.268724, 16.661731], [1.610842, 4.484193, 48.736893], [1.62428, 4.490253, 7.958614], [1.626161, 4.493562, 16.16688], [4.486879, 4.140208, 8.463823], [4.487052, 4.14097, 16.671942], [0.345639, 0.042663, 2.06794], [0.340119, 0.033432, 10.265164], [0.340404, 0.033166, 18.471033], [2.535637, 2.921439, 2.054163], [2.537851, 2.912932, 10.252031], [2.537534, 2.911265, 18.457948], [1.253759, 1.615936, 4.357843], [1.253691, 1.610753, 12.558581], [1.266316, 1.59716, 20.765416], [4.153944, 1.269901, 3.848668], [4.150091, 1.260708, 12.053372], [4.166012, 1.27738, 20.259558], [1.606554, 4.503443, 4.367527], [1.607074, 4.498292, 12.567262], [1.583833, 4.480491, 20.774465], [4.500117, 4.156753, 3.858888], [4.503474, 4.148247, 12.062053], [4.482357, 4.17221, 20.259759], [5.417433, 5.731452, 6.151753], [5.417045, 5.725568, 14.35547], [3.218965, 2.848453, 6.165124], [3.219314, 2.846068, 14.368603], [3.204325, 2.858258, 22.575273], [-0.002739, 0.005463, 0.013581], [5.758388, 0.0, 8.206878], [5.758873, 0.002108, 16.414496], [2.878888, 2.8795, 8.206878], [2.877938, 2.88056, 16.413342], [5.758488, 0.004503, 4.109612], [5.758082, 0.0, 12.310317], [5.757842, 0.00296, 20.516551], [2.877783, 2.885351, 4.107703], [2.878582, 2.8795, 12.310317], [2.878725, 2.879782, 20.51429], [2.900453, 5.696123, 2.054365], [2.900214, 5.688047, 10.254169], [2.903716, 5.691941, 18.460075], [5.731043, 2.808468, 2.065929], [5.736756, 2.808547, 10.263026], [5.734162, 2.817364, 18.47168], [2.856405, 0.072186, 6.163471], [2.856951, 0.070953, 14.366465], [0.021463, 2.949795, 6.154857], [0.020408, 2.950453, 14.357608], [0.04084, 2.957155, 22.566748], [1.270259, 1.597794, 24.313566], [1.298542, 1.57681, 32.43152], [1.299567, 1.575249, 40.55694], [4.150617, 1.270341, 24.877339], [4.178042, 1.30269, 33.018178], [4.178231, 1.302377, 41.139559], [4.160314, 1.304567, 0.27297], [1.595668, 4.472115, 24.311725], [1.577592, 4.45631, 32.43152], [1.575688, 4.454266, 40.554865], [4.48064, 4.155622, 24.884698], [4.457092, 4.18219, 33.018178], [4.457741, 4.181227, 41.138535], [4.467979, 4.168346, 0.271338], [0.365397, 0.026989, 26.630559], [0.368139, 0.029134, 34.756036], [0.366617, 0.03062, 42.877044], [2.511774, 2.905479, 26.631286], [2.507995, 2.908634, 34.756036], [2.508686, 2.910531, 42.877703], [1.295363, 1.576973, 28.952733], [1.298542, 1.57681, 37.080552], [1.280876, 1.597936, 45.195709], [4.171321, 1.292515, 28.373266], [4.178042, 1.30269, 36.493894], [4.156291, 1.283424, 44.619327], [1.582236, 4.456665, 28.950825], [1.577592, 4.45631, 37.080552], [1.606767, 4.483604, 45.193758], [4.463629, 4.172828, 28.372009], [4.457092, 4.18219, 36.493894], [4.483128, 4.157053, 44.626791], [5.382292, 5.716233, 22.569553], [5.389385, 5.727967, 30.69359], [5.387495, 5.729866, 38.81841], [5.433226, 5.749103, 46.929052], [3.246705, 2.848422, 30.69404], [3.247639, 2.850366, 38.81841], [3.253646, 2.85107, 46.934615], [5.757204, -0.003089, 24.597509], [5.757317, 0.0, 32.724849], [5.75625, -0.000967, 40.846371], [2.878503, 2.874077, 24.601221], [2.877817, 2.8795, 32.724849], [2.878925, 2.879494, 40.8475], [2.879239, 2.888378, 0.011253], [5.756336, -0.003133, 28.662139], [5.757317, 0.0, 36.787223], [5.756489, -0.000468, 44.904431], [2.879823, 2.875657, 28.66333], [2.877817, 2.8795, 36.787223], [2.878194, 2.881147, 44.908298], [2.921729, 5.680822, 26.632048], [2.927657, 5.68951, 34.756036], [2.921718, 5.689429, 42.877092], [5.715569, 2.804867, 26.628843], [5.707477, 2.81001, 34.756036], [5.712477, 2.805551, 42.873084], [2.848486, 0.061088, 22.568366], [2.828708, 0.068714, 30.692185], [2.827977, 0.06949, 38.81841], [2.830005, 0.0739, 46.936985], [0.048164, 2.948091, 30.692729], [0.048157, 2.94899, 38.81841], [0.028201, 2.938413, 46.935324]]}}, "run_times": ["r²SCAN relaxation of a strained layer in the DFT code, 4 runs (20 atoms): 55 to 74 s each on 16 vCPUs (AMD EPYC).", "r²SCAN bands and permittivity of a strained layer in the DFT code, 2 runs (20 atoms): 135 to 139 s each on 16 vCPUs (AMD EPYC, Intel Xeon).", "r²SCAN, HSE06, dielectric-dependent hybrid and spin–orbit levels of a strained layer in the DFT code, 2 runs (20 atoms): 162 to 276 s each on 16 vCPUs (AMD EPYC, Intel Xeon).", "r²SCAN relaxation of the superlattice (120 atoms): 226 s on 16 vCPUs (AMD EPYC)."]}